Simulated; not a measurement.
{"formula": "MnIn2SnO6", "space_group": "R3", "property": "surface energy and band edges", "of": {"face": "(1 0 -1 1)", "terminations": ["O, with In at 0.39 Å beneath it as cut", "Mn, with O at 0.46 Å beneath it as cut"]}, "method": {"name": "r²SCAN+U (U = 1.7 eV on Mn) on a slab", "program": "dft"}, "notes": ["The cut breaks 10.9 In–O (2.12 to 2.26 Å) and 10.9 Mn–O (2.12 to 2.34 Å) bonds per nm², for the two new faces together.", "The slab's two sides differ, so its energy and stress are their means, and any pair of numbers is in the order of the terminations.", "With a U, the d or f electrons at a face may have several states, and no other was sought.", "The slab is bare and stoichiometric. A learned potential (PET-OMat) chose its cut.", "The values leave out spin–orbit coupling.", "The remaining notes are on the crystal's structure and ground state.", "In our tests on oxides of divalent Mn or Ni, the gap in r²SCAN with a U was mostly too narrow, by up to 1.8 eV.", "r²SCAN+U can choose the wrong magnetic order, or give one to a crystal that really has none."], "caution": "Some of these results are doubtful; see the notes after them.", "structure": {"cell": {"a": 5.446, "c": 14.479}, "sites": [["Mn", "3a", 0, 0, 0], ["In", "3a", 0, 0, 0.2171], ["In", "3a", 0, 0, 0.7208], ["Sn", "3a", 0, 0, 0.5107], ["O", "9b", 0.0007, 0.7104, 0.6086], ["O", "9b", 0.0175, 0.3163, 0.1126]], "relaxed_in": "r²SCAN+U (U = 1.7 eV on Mn)", "starting_structure": "a calculated one from the Alexandria database", "slab": {"atoms": 100, "thickness_A": 22.4, "surface_cell": {"a": 5.76, "b": 9.62, "gamma": 86.4}}}, "values": {"mean_surface_energy_J_per_m2": null, "ionisation_energy_eV": null, "electron_affinity_eV": null}, "ground_state": {"method": "r²SCAN+U", "program": "dft", "energy_above_hull_meV_per_atom": 17, "magnetic_order": "antiferromagnetic"}, "notes_on_the_results": {"notes": ["As cut, the slab has an electric field inside, from a polar cut or from charge that passes between its sides, and it wasn't relaxed. Another termination of this face needn't have one. Such a field tilts a slab's levels, and makes its energy depend on its thickness. So its figures are unreliable, and none is given as a value."], "on_the_method": {"known_error": "None applies, since it gives no value."}}, "run_times": {"this_property": ["The learned potential PET-OMat, first guess at the structure, which DFT may not use (20 atoms): 6 s on 4 vCPUs (AMD EPYC).", "The learned potential PET-OMat, screening and relaxations of candidate slabs, 6 runs: from 52 s (at most 96 atoms, 1 face) to 9.5 min (at most 200 atoms, 6 faces) on 16 vCPUs, summing to 19 min.", "r²SCAN+U single point, 28 runs (spin-polarised): from 16 s (20 atoms, 126 k-points) to 21 min (100 atoms, 60 k-points, cell with vacuum) on 16 vCPUs, summing to 1.8 h.", "r²SCAN+U relaxation in a fixed cell, 5 runs (spin-polarised, cell with vacuum): from 53 s (40 atoms, 12 k-points, 5 steps) to 7.0 min (100 atoms, 28 k-points, 9 steps) on 16 vCPUs (AMD EPYC), summing to 15 min.", "HSE06 single point with band energies (20 atoms, 36 k-points, bands at 3 k-points, spin-polarised): 91 s on 16 vCPUs (AMD EPYC).", "r²SCAN+U single point with band energies, 3 runs (spin-polarised): from 9 s (20 atoms, 36 k-points, bands at 1 k-point) to 2.5 min (60 atoms, 20 k-points, bands at 29 k-points, cell with vacuum) on 16 vCPUs (AMD EPYC), summing to 3.0 min.", "HSE06 single point, 2 runs (spin-polarised, cell with vacuum): 2.5 min (40 atoms, 9 k-points) and 12 min (60 atoms, 12 k-points) on 16 vCPUs (AMD EPYC).", "Together these used 43 vCPU-hours.", "These runs were for 6 cuts of its faces together."]}}